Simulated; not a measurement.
{"formula": "ThAs8O18", "space_group": "C2/c", "property": "band gap", "method": {"name": "HSE06, without phonons or spin–orbit coupling, but for the values that name the coupling", "program": "dft", "known_error": "In our tests on crystals other than halides to which it gave 4 to 6 eV, HSE06 missed 14 measured band gaps by 0.4 eV on average, nearly always too narrow, and 28 edges of absorption by as much, either way."}, "notes": ["The change that spin–orbit coupling makes to the gap is from HSE06 made self-consistent with it.", "Coordinates of k are in the reciprocal axes of the conventional cell."], "structure": {"cell": {"a": 18.35, "b": 5.23, "c": 17.497, "beta": 99.5}, "sites": [["Th", "4e", 0, 0.2175, 0.25], ["As", "8f", 0.001, 0.276, 0.5929], ["As", "8f", 0.1227, 0.3198, 0.4832], ["As", "8f", 0.1503, 0.2859, 0.7765], ["As", "8f", 0.1899, 0.3592, 0.1388], ["O", "8f", 0.033, 0.0302, 0.8648], ["O", "8f", 0.041, 0.4872, 0.1483], ["O", "8f", 0.0643, 0.1506, 0.5404], ["O", "8f", 0.07, 0.3838, 0.9774], ["O", "8f", 0.0992, 0.486, 0.3074], ["O", "8f", 0.1056, 0.0351, 0.7342], ["O", "8f", 0.1914, 0.4252, 0.5599], ["O", "8f", 0.2084, 0.4016, 0.716], ["O", "8f", 0.2117, 0.1964, 0.8575]], "relaxed_in": "r²SCAN", "starting_structure": "a measured one from the Crystallography Open Database"}, "values": {"band_gap_eV": 5.49, "gap_type": "indirect", "valence_top_at": "Γ", "conduction_bottom_at": "zone-boundary point k = (0.5, 0.5, 0)", "least_direct_gap_eV": 5.57, "least_direct_gap_at": "zone-boundary point k = (0.5, 0.5, 0)", "band_gap_with_spin_orbit_eV": 5.49, "least_direct_gap_with_spin_orbit_eV": 5.57}, "ground_state": {"method": "r²SCAN", "program": "dft", "energy_above_hull_meV_per_atom": 0, "band_gap_eV": 4.47, "band_gap_with_spin_orbit_eV": 4.47, "magnetic_order": "none"}, "run_times": {"this_property": ["HSE06 single point with band energies (54 atoms, 10 k-points, bands at 4 k-points): 46 s on 32 vCPUs (AMD EPYC).", "HSE06 single point (54 atoms, 12 k-points): 31 s on 32 vCPUs (AMD EPYC).", "HSE06+SOC single point (54 atoms, 12 k-points): 4.1 min on 32 vCPUs (AMD EPYC).", "Together these used 2.9 vCPU-hours."]}}